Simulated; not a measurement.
{"formula": "BaTiO3", "space_group": "Pm-3m", "property": "vacancy", "of": {"defect": "O vacancy", "charge": 0}, "method": {"name": "r²SCAN supercell, relaxed in a fixed cell", "program": "dft", "known_error": "In 25 pure metals the vacancy's energy was 0.3 eV from the measured one on average and up to 1.1 eV off, and O's in twelve oxides 0.8 eV and up to 1.9; no alloy or metallic compound was checked, and of magnetic compounds only two oxides, whose O vacancies were 0.3 and 0.9 eV too high."}, "notes": ["It is in a supercell of 80 atoms that repeats every 11.3 Å.", "In the compound the chemical potential of O is at most its element's, and wherever it is lower, the vacancy costs less by as much.", "This functional tends to spread electrons that may really be localised, with a distortion and a deep level, and no starting structure was made to localise one.", "Only the neutral defect was calculated, though in a crystal with a gap a charged one may cost less.", "The remaining notes are on the crystal's structure and ground state.", "A measured crystal that otherwise matches it is reported with a distortion to a lower symmetry, which the calculated one lacks.", "The crystal lies 9 meV per atom above another structure of this formula, a measured one (COD 9016624) in space group R3m.", "A real form can lie above another if it is made at high pressure or temperature. DFT can also misrank two forms, as r²SCAN puts rutile above anatase, and hcp Co above bcc.", "The gap in r²SCAN is typically 20 to 30% too narrow, by our tests."], "caution": "Some of these results are doubtful; see the notes after them.", "values": {"formation_energy_with_its_atom_put_in_its_element_eV": 4.8, "the_same_with_no_atom_moved_eV": 6.36, "element_as": "O₂ molecules", "change_of_net_moment_muB": 0.0}, "structure": {"cell": {"a": 3.994}, "sites": [["Ba", "1a", 0, 0, 0], ["Ti", "1b", 0.5, 0.5, 0.5], ["O", "3c", 0, 0.5, 0.5]], "relaxed_in": "r²SCAN", "starting_structure": "a calculated one from the Materials Project"}, "ground_state": {"method": "r²SCAN", "program": "dft", "energy_above_hull_meV_per_atom": 9, "magnetic_order": "none"}, "notes_on_the_results": {"notes": ["Another defect let the crystal relax to a form that is 6 meV per atom lower, so the crystal is unstable at 0 K, and these numbers are for the undistorted form.", "Relaxing moves the nearest atoms: 2 Ti by 0.25 Å outwards on average.", "The crystal's gap in r²SCAN is 2.17 eV, and the vacancy leaves 2.0 electrons in the conduction band or near it. Electrons or holes crowd the band of so small a cell, and an estimate of that, 0.22 eV, has been taken off the energy. Even so, the vacancy's energy can lie 0.5 eV from a lone one's.", "A learned potential (PET-OMat) gave DFT its first guess. It finds the crystal itself ready to distort, which may be its own error, so it didn't look for other minima, and one may be lower."]}, "run_times": {"this_property": ["The learned potential PET-OMat, relaxations of a supercell with a vacancy (79 atoms, 1 defect position): 34 s on 16 vCPUs (AMD EPYC).", "r²SCAN relaxation in a fixed cell, 2 runs (2×2×2 k-mesh): 2.0 min (79 atoms, 6 steps) and 2.1 min (80 atoms, 4 steps) on 16 vCPUs (AMD EPYC).", "r²SCAN single point, 3 runs (79 atoms): from 19 s (16 k-points) to 82 s (2×2×2 k-mesh, spin-polarised) on 16 vCPUs (AMD EPYC), summing to 2.5 min.", "r²SCAN single point, 3 runs: from 1 s (5 atoms, 128 k-points) to 42 s (79 atoms, 2×2×2 k-mesh) on 4 vCPUs, summing to 46 s.", "Together these used 2.0 vCPU-hours.", "Its runs, timed or not, include those on the perfect crystal, but not any shared ones behind its element's energy."]}}